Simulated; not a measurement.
{"fragment": "Cl", "formula": "Cl", "covered_by": "N(CH3)2*, 5 in the cell, or 3.7 a nm²", "face": "C54-TiSi₂(111)", "about": "Part of a network of reactions for the thermal atomic layer deposition of TiSi2 on itself. The slab was cut from the crystal at rev-vdW-DF2's lattice (a = 4.805, b = 8.267, c = 8.541 Å), and is 6.9 Å thick, with its lowest 42% of atoms held and Si outermost. In rev-vdW-DF2 it had the lowest surface energy of 26 endings of 9 low-index faces that aren't polar, each in its smallest cell, at chemical potentials midway between those of the film's equilibria with its two neighbouring solids. In rev-vdW-DF2's tests of this slab with Cl, CO and an adatom, a finer k-mesh than the energies' moved an energy of adsorption by up to 0.01 eV (1.1%), a wider cell (where the site was the same) by 0.006 eV (0.5%), and more held layers by 0.04 eV (3.5%), where the percentages are of those energies' mean size. The film is taken to be this form of the crystal, though it may grow in another, or be amorphous.", "method": "Plane-wave PAW DFT in our DFT code. rev-vdW-DF2 made the structures and vibrations, from starts that learned potentials proposed, and r²SCAN+rVV10, optB88-vdW and RPBE are single points on those structures. optB88-vdW is close kin to rev-vdW-DF2, so their agreement shows little. RPBE has no dispersion, so it binds large fragments too weakly, to the slab and to each other. A star marks what is adsorbed. Energies are electronic, with no zero-point energy unless they say so. PET-MAD ran with D3 dispersion. The slab is Ti24Si48, with its lowest 30 atoms held, in a cell of 1.36 nm² by 25 Å, with a dipole correction. Its k-mesh is 2×2 shifted for structures and 3×3 for energies, which are extrapolated from a Gaussian smearing of 0.2 eV. Each energy had a search for lower electronic states. rev-vdW-DF2's also tested for a magnet, and the other methods have spin only where it found one. In a bond or a structure the slab's atoms are marked (s) and the layer's (l), and z is from the slab's highest atom under the layer alone. Atoms count as bonded within 1.22 times the sum of their covalent radii plus 0.1 Å, and hollows of different stacking aren't told apart. Wavenumbers are with the slab held still, so by the reduced mass the stretch of a bond to one of its atoms is too low, by up to about half where that atom is much the lighter. The layer is held still too, so the stretch of a heavy atom's bond to one of its light atoms can be several times too low. The layer's copies are spectators, and whatever the equation names is added to them. Every structure has that same count, which stay whole on the slab but are arranged anew, and its energy is taken against the layer alone, as its own search arranged it, which needn't be the lowest way. What is added can squeeze the spectators into the rest of a small cell, which can cost more than on a wide face at this coverage. Only a metal atom that is added, bare or in a complex, may bond to spectators, and not if one of its ligands is their like. Any other bond to one counts as another species, and so as another step. Whether such a layer would form, or last at a process's temperature, isn't tested here.", "the_layer_alone_in_rev-vdW-DF2": {"copies_by_their_bonds": {"N to 1 Si and 1 Ti": 3, "N to 1 Si": 2}}, "known_errors": ["Against 9 binding energies of H, O and small molecules on Ru, Rh and Ir, derived from measurements, the mean absolute error was 0.33 eV (29% of the mean size) in rev-vdW-DF2, 0.49 (43%) in r²SCAN+rVV10, 0.33 (29%) in optB88-vdW and 0.29 (25%) in RPBE. In rev-vdW-DF2, all of them were too strong. RPBE's error is mostly that of NH₃ and two alkanes, which it binds too weakly or not at all. In rev-vdW-DF2, 7 differences between them of over 0.2 eV (0.61 on average) were 25% off, and 100% had the right sign. So rev-vdW-DF2 missed our pass mark (0.2 eV and 25%, with differences under 50% off and 85% right in sign). Trends between faces are barely tested. No measured case had a halogen, a precursor or a large ligand, or was on Mo or a compound.", "That check is of clean faces. Among spectators only two values were checked, water's binding among O on Ru and CO's barrier to burning among O on Rh (with 0.44 of a layer, against the measured 0.5), and the mean absolute error was 0.18 eV (20% of the mean size) in rev-vdW-DF2, 0.33 (37%) in r²SCAN+rVV10, 0.18 (21%) in optB88-vdW and 0.27 (30%) in RPBE. These are too few for a pass.", "A lower arrangement may exist. A fragment that is no step's reactant has seldom had such a start.", "Of 161 random states and tops on covered faces, a search twice as long from another seed found one lower by over 0.1 eV for 29 (18%), by 1.12 eV at most, and only a higher one for 25. It found one for 1 of the 2 that had none.", "In 14 random cases with no spin in the narrower cells, VASP's r²SCAN+rVV10 gave the saddles' heights over their two ends within 0.008 eV of this program's on average (1.0% of their mean size), and 0.04 eV at worst."], "search": "The learned potential PET-MAD relaxed 68 starts, and then 32 changes to the lowest. Another learned potential relaxed the lowest again. DFT relaxed 5 of the proposed structures.", "reaction": "Cl(g) → Cl*", "its_energy_eV": {"covered": {"rev-vdW-DF2": -3.39, "r²SCAN+rVV10": -3.42, "optB88-vdW": -3.42, "RPBE": -2.86, "range": "0.56 eV, 17% of their mean size (0.03 eV without RPBE)", "signs": "agree"}, "clean": {"rev-vdW-DF2": -3.3, "r²SCAN+rVV10": -3.32, "optB88-vdW": -3.25, "RPBE": -2.87}}, "rise_from_the_clean_face_eV": {"rev-vdW-DF2": -0.09, "r²SCAN+rVV10": -0.1, "optB88-vdW": -0.17, "RPBE": 0.01, "range": "0.18 eV, of values near zero (0.08 eV without RPBE)", "signs": "too near zero to tell"}, "in_rev-vdW-DF2": {"bonded": "Cl to 1 Si", "bonded_on_the_clean_face": "Cl to 1 Si and 1 Ti", "bonds_to_the_slab_Å": {"Cl1–Si(s)": [2.22]}, "bader_charge_e": -0.74, "work_function_eV": {"the_layer_alone": 3.29, "with_it": 3.6}, "to_the_nearest_spectators_Å": ["Cl1–H(l) 2.65", "Cl1–H(l) 2.80", "Cl1–H(l) 2.93"], "structure_Å": "Cl1 0.00 0.00 2.09; Si(s) 0.03 0.08 -0.13; H(l) 1.48 2.16 1.71; H(l) -1.79 -2.06 2.71; H(l) 2.30 -1.47 1.02"}, "run_times": ["a search for a fragment's layers with the learned potential PET-MAD (180 atoms): 5,243 s on 16 vCPUs (AMD EPYC).", "anneals by molecular dynamics, and relaxations with a learned potential, and not DFT (117 atoms): 127 s on one shared H100.", "relaxations with a learned potential, and not DFT, 2 runs (117 to 118 atoms): 2 s each on one shared H100.", "rev-vdW-DF2 relaxation of a slab in our DFT code, 10 runs (117 to 118 atoms): 113 to 300 s each on 16 vCPUs (AMD EPYC, Intel Xeon).", "rev-vdW-DF2 single point on a slab in our DFT code, with a search for lower electronic states, 3 runs (117 to 118 atoms): 78 to 265 s each on 16 vCPUs (AMD EPYC, Intel Xeon).", "a search for a fragment's poses with the learned potential PET-MAD (73 atoms): 40 s on 16 vCPUs (AMD EPYC).", "a search for a fragment's poses among spectators with the learned potential PET-MAD (118 atoms): 466 s on 16 vCPUs (Intel Xeon).", "r²SCAN+rVV10 single point on a slab in our DFT code, with a search for lower electronic states, 2 runs (117 to 118 atoms): 134 to 179 s each on 16 vCPUs (AMD EPYC).", "optB88-vdW single point on a slab in our DFT code, with a search for lower electronic states, 2 runs (117 to 118 atoms): 63 to 79 s each on 16 vCPUs (AMD EPYC).", "RPBE single point on a slab in our DFT code, with a search for lower electronic states, 2 runs (117 to 118 atoms): 42 to 45 s each on 16 vCPUs (AMD EPYC).", "rev-vdW-DF2 force constants of an adsorbate by finite differences in our DFT code (118 atoms): 184 s on 16 vCPUs (Intel Xeon)."]}